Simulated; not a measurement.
{"series": "on several surfaces: Sn(NMe₂)₄ binds at X–H and loses NMe₂ as HNMe₂", "what_changes": "the surface", "about": "These values are gathered from the members' own records, and the series may have further members that aren't given here. A pair of members is compared in the methods that have both. The methods disagree on it if two put it in opposite orders, each by more than any stated margin, and it's otherwise too close to tell if one is within that margin. Signs are counted likewise. A percentage is null where the mean size is within the margin. Agreement between methods doesn't show that they're right.", "quantities": [{"quantity": "the barrier from the lowest earlier minimum on the surface to the saddle, in eV", "methods_and_checks": [{"for": ["Si(100)-(2×1), with one NH₂ and one H on each dimer, and every NH₂ on the same side of the row"], "about": "Plane-wave PAW DFT on slabs in VASP 6.6.1, with no zero-point terms. A learned potential proposed the structures, r²SCAN+rVV10 converged them, and any other method is a single point on those. This sort of step missed our check against measurements. Against 4 measured apparent activation energies, of silanes with silica's OH and of water with Al–CH₃, with zero-point terms added, r²SCAN+rVV10 was off by 0.27 eV on average (31% of their mean size), and too low in 2. On the same structures the error was 0.26 eV (30%) in HSE06-D3(BJ), 0.28 eV (33%) in rev-vdW-DF2, 0.48 eV (56%) in RPBE. Of 5 differences over 0.3 eV between those cases, r²SCAN+rVV10 had the right sign in 3, and was off by 0.45 eV (55%) on average. One reference was measured in supercritical CO₂, and one is our slope through two measured rates. No barrier of a metal precursor, or on a nitride, was checked. As a rough test of energies, one molecule's ligand exchanges in r²SCAN+rVV10 released this share of a whole cycle's measured heat, which includes the film's condensation: 72% for Al₂O₃. These checks, and any counts of repeated searches, are from calculations in our DFT code, another code. On our DFT code's structures for 81 cases, VASP's barriers and energies differed from that code's by a mean 0.016 eV in r²SCAN+rVV10 (1.4% of their mean size), by 0.009 eV or less in HSE06-D3(BJ) and RPBE (under 1%), and by 0.031 eV in rev-vdW-DF2 (3%). In the 38 quickest of 64 cases that were repeated whole, r²SCAN+rVV10's values differed by a median 0.013 eV (1%). But three of those searches ended with another path or site, and had values up to fourfold, or 1.5 eV, apart. RPBE has no dispersion term, so can put a state that dispersion binds, as it does a large adsorbed molecule, far too high. The methods' agreement is therefore also counted without it. A value “on a cluster” is a hybrid's on the slab, corrected to the named method on a cluster that is cut from it, and so isn't independent of that hybrid's."}, {"for": ["Si(111), with one H on each top Si atom"], "about": "Plane-wave PAW DFT on slabs in VASP 6.6.1, with no zero-point terms. A learned potential proposed the structures, r²SCAN+rVV10 converged them, and any other method is a single point on those. This sort of step hasn't been checked against measurements. Where 17 of our saddles' energies from the gas were set against experiments, mostly for small molecules on silicon and metals, r²SCAN+rVV10 was off by 0.38 eV on average (70% of their mean size), and too low in 16. On the same structures the error was 0.30 eV (55%) in rev-vdW-DF2, 0.28 eV (51%) in RPBE. These checks, and any counts of repeated searches, are from calculations in our DFT code, another code. On our DFT code's structures for 81 cases, VASP's barriers and energies differed from that code's by a mean 0.016 eV in r²SCAN+rVV10 (1.4% of their mean size), by 0.009 eV or less in HSE06-D3(BJ) and RPBE (under 1%), and by 0.031 eV in rev-vdW-DF2 (3%). In the 38 quickest of 64 cases that were repeated whole, r²SCAN+rVV10's values differed by a median 0.013 eV (1%). But three of those searches ended with another path or site, and had values up to fourfold, or 1.5 eV, apart. RPBE has no dispersion term, so can put a state that dispersion binds, as it does a large adsorbed molecule, far too high. The methods' agreement is therefore also counted without it."}, {"for": ["amorphous InGaZnO₄ with 6.9 OH per nm²", "hydroxylated monoclinic ZrO₂(-111), with 4.5 bridging OH per nm²", "hydroxylated β-Ga₂O₃(010), with 5.8 terminal OH and 5.8 bridging OH per nm²"], "about": "Plane-wave PAW DFT on slabs in VASP 6.6.1, with no zero-point terms. A learned potential proposed the structures, r²SCAN+rVV10 converged them, and any other method is a single point on those. This sort of step missed our check against measurements. Against 4 measured apparent activation energies, of silanes with silica's OH and of water with Al–CH₃, with zero-point terms added, r²SCAN+rVV10 was off by 0.27 eV on average (31% of their mean size), and too low in 2. On the same structures the error was 0.26 eV (30%) in HSE06-D3(BJ), 0.28 eV (33%) in rev-vdW-DF2, 0.48 eV (56%) in RPBE. Of 5 differences over 0.3 eV between those cases, r²SCAN+rVV10 had the right sign in 3, and was off by 0.45 eV (55%) on average. One reference was measured in supercritical CO₂, and one is our slope through two measured rates. No barrier of a metal precursor, or on a nitride, was checked. As a rough test of energies, one molecule's ligand exchanges in r²SCAN+rVV10 released this share of a whole cycle's measured heat, which includes the film's condensation: 72% for Al₂O₃. These checks, and any counts of repeated searches, are from calculations in our DFT code, another code. On our DFT code's structures for 81 cases, VASP's barriers and energies differed from that code's by a mean 0.016 eV in r²SCAN+rVV10 (1.4% of their mean size), by 0.009 eV or less in HSE06-D3(BJ) and RPBE (under 1%), and by 0.031 eV in rev-vdW-DF2 (3%). In the 38 quickest of 64 cases that were repeated whole, r²SCAN+rVV10's values differed by a median 0.013 eV (1%). But three of those searches ended with another path or site, and had values up to fourfold, or 1.5 eV, apart. RPBE has no dispersion term, so can put a state that dispersion binds, as it does a large adsorbed molecule, far too high. The methods' agreement is therefore also counted without it."}], "members": [{"member": "Si(100)-(2×1), with one NH₂ and one H on each dimer, and every NH₂ on the same side of the row", "r²SCAN+rVV10": 0.48, "HSE06-D3(BJ)": 0.53, "rev-vdW-DF2": 0.46, "RPBE": 0.64, "ωB97M-V on a cluster": 0.68}, {"member": "Si(111), with one H on each top Si atom", "note": "No path was found."}, {"member": "amorphous InGaZnO₄ with 6.9 OH per nm²", "note": "A path with no barrier was found."}, {"member": "hydroxylated monoclinic ZrO₂(-111), with 4.5 bridging OH per nm²", "note": "Its own record lists a doubt. Its largest rise ends at a product far above its lowest.", "r²SCAN+rVV10": 0.12, "HSE06-D3(BJ)": 0.07, "rev-vdW-DF2": 0.02, "RPBE": 0.37}, {"member": "hydroxylated β-Ga₂O₃(010), with 5.8 terminal OH and 5.8 bridging OH per nm²", "note": "Its own record lists a doubt. Its largest rise ends at a product far above its lowest.", "r²SCAN+rVV10": 0.37, "HSE06-D3(BJ)": 0.33, "rev-vdW-DF2": 0.18, "RPBE": 0.32}], "agreement": {"margin": 0.03, "all methods but RPBE and ωB97M-V on a cluster": {"on_each_member's_sign": {"agree": 2, "disagree": 0, "too_close_to_tell": 1}, "on_each_pair's_order": {"agree": 3, "disagree": 0}}, "all methods": {"on_each_member's_sign": {"agree": 2, "disagree": 0, "too_close_to_tell": 1}, "on_each_pair's_order": {"agree": 2, "disagree": 1}}, "HSE06-D3(BJ) against r²SCAN+rVV10": {"on_each_member's_sign": {"agree": 3, "disagree": 0}, "on_each_pair's_order": {"agree": 3, "disagree": 0}, "mean_difference": -0.0133, "mean_absolute_difference_as_percent_of_the_mean_size": 14.4, "mean_absolute_difference_in_changes_between_members_as_percent_of_their_mean_size": 27.8}, "rev-vdW-DF2 against r²SCAN+rVV10": {"on_each_member's_sign": {"agree": 2, "disagree": 0, "too_close_to_tell": 1}, "on_each_pair's_order": {"agree": 3, "disagree": 0}, "mean_difference": -0.103, "mean_absolute_difference_as_percent_of_the_mean_size": 32.0, "mean_absolute_difference_in_changes_between_members_as_percent_of_their_mean_size": 47.2}, "RPBE against r²SCAN+rVV10": {"on_each_member's_sign": {"agree": 3, "disagree": 0}, "on_each_pair's_order": {"agree": 2, "disagree": 1}, "mean_difference": 0.12, "mean_absolute_difference_as_percent_of_the_mean_size": 47.4, "mean_absolute_difference_in_changes_between_members_as_percent_of_their_mean_size": 83.3}}}, {"quantity": "the largest rise on the whole way from the reactants to the products, any desorption included, in eV", "methods_and_checks": [{"for": ["Si(100)-(2×1), with one NH₂ and one H on each dimer, and every NH₂ on the same side of the row"], "about": "Plane-wave PAW DFT on slabs in VASP 6.6.1, with no zero-point terms. A learned potential proposed the structures, r²SCAN+rVV10 converged them, and any other method is a single point on those. This sort of step missed our check against measurements. Against 4 measured apparent activation energies, of silanes with silica's OH and of water with Al–CH₃, with zero-point terms added, r²SCAN+rVV10 was off by 0.27 eV on average (31% of their mean size), and too low in 2. On the same structures the error was 0.26 eV (30%) in HSE06-D3(BJ), 0.28 eV (33%) in rev-vdW-DF2, 0.48 eV (56%) in RPBE. Of 5 differences over 0.3 eV between those cases, r²SCAN+rVV10 had the right sign in 3, and was off by 0.45 eV (55%) on average. One reference was measured in supercritical CO₂, and one is our slope through two measured rates. No barrier of a metal precursor, or on a nitride, was checked. As a rough test of energies, one molecule's ligand exchanges in r²SCAN+rVV10 released this share of a whole cycle's measured heat, which includes the film's condensation: 72% for Al₂O₃. These checks, and any counts of repeated searches, are from calculations in our DFT code, another code. On our DFT code's structures for 81 cases, VASP's barriers and energies differed from that code's by a mean 0.016 eV in r²SCAN+rVV10 (1.4% of their mean size), by 0.009 eV or less in HSE06-D3(BJ) and RPBE (under 1%), and by 0.031 eV in rev-vdW-DF2 (3%). In the 38 quickest of 64 cases that were repeated whole, r²SCAN+rVV10's values differed by a median 0.013 eV (1%). But three of those searches ended with another path or site, and had values up to fourfold, or 1.5 eV, apart. RPBE has no dispersion term, so can put a state that dispersion binds, as it does a large adsorbed molecule, far too high. The methods' agreement is therefore also counted without it. A value “on a cluster” is a hybrid's on the slab, corrected to the named method on a cluster that is cut from it, and so isn't independent of that hybrid's."}, {"for": ["Si(111), with one H on each top Si atom"], "about": "Plane-wave PAW DFT on slabs in VASP 6.6.1, with no zero-point terms. A learned potential proposed the structures, r²SCAN+rVV10 converged them, and any other method is a single point on those. This sort of step hasn't been checked against measurements. Where 17 of our saddles' energies from the gas were set against experiments, mostly for small molecules on silicon and metals, r²SCAN+rVV10 was off by 0.38 eV on average (70% of their mean size), and too low in 16. On the same structures the error was 0.30 eV (55%) in rev-vdW-DF2, 0.28 eV (51%) in RPBE. These checks, and any counts of repeated searches, are from calculations in our DFT code, another code. On our DFT code's structures for 81 cases, VASP's barriers and energies differed from that code's by a mean 0.016 eV in r²SCAN+rVV10 (1.4% of their mean size), by 0.009 eV or less in HSE06-D3(BJ) and RPBE (under 1%), and by 0.031 eV in rev-vdW-DF2 (3%). In the 38 quickest of 64 cases that were repeated whole, r²SCAN+rVV10's values differed by a median 0.013 eV (1%). But three of those searches ended with another path or site, and had values up to fourfold, or 1.5 eV, apart. RPBE has no dispersion term, so can put a state that dispersion binds, as it does a large adsorbed molecule, far too high. The methods' agreement is therefore also counted without it."}, {"for": ["amorphous InGaZnO₄ with 6.9 OH per nm²", "hydroxylated monoclinic ZrO₂(-111), with 4.5 bridging OH per nm²", "hydroxylated β-Ga₂O₃(010), with 5.8 terminal OH and 5.8 bridging OH per nm²"], "about": "Plane-wave PAW DFT on slabs in VASP 6.6.1, with no zero-point terms. A learned potential proposed the structures, r²SCAN+rVV10 converged them, and any other method is a single point on those. This sort of step missed our check against measurements. Against 4 measured apparent activation energies, of silanes with silica's OH and of water with Al–CH₃, with zero-point terms added, r²SCAN+rVV10 was off by 0.27 eV on average (31% of their mean size), and too low in 2. On the same structures the error was 0.26 eV (30%) in HSE06-D3(BJ), 0.28 eV (33%) in rev-vdW-DF2, 0.48 eV (56%) in RPBE. Of 5 differences over 0.3 eV between those cases, r²SCAN+rVV10 had the right sign in 3, and was off by 0.45 eV (55%) on average. One reference was measured in supercritical CO₂, and one is our slope through two measured rates. No barrier of a metal precursor, or on a nitride, was checked. As a rough test of energies, one molecule's ligand exchanges in r²SCAN+rVV10 released this share of a whole cycle's measured heat, which includes the film's condensation: 72% for Al₂O₃. These checks, and any counts of repeated searches, are from calculations in our DFT code, another code. On our DFT code's structures for 81 cases, VASP's barriers and energies differed from that code's by a mean 0.016 eV in r²SCAN+rVV10 (1.4% of their mean size), by 0.009 eV or less in HSE06-D3(BJ) and RPBE (under 1%), and by 0.031 eV in rev-vdW-DF2 (3%). In the 38 quickest of 64 cases that were repeated whole, r²SCAN+rVV10's values differed by a median 0.013 eV (1%). But three of those searches ended with another path or site, and had values up to fourfold, or 1.5 eV, apart. RPBE has no dispersion term, so can put a state that dispersion binds, as it does a large adsorbed molecule, far too high. The methods' agreement is therefore also counted without it."}], "members": [{"member": "Si(100)-(2×1), with one NH₂ and one H on each dimer, and every NH₂ on the same side of the row", "r²SCAN+rVV10": 0.48, "HSE06-D3(BJ)": 0.53, "rev-vdW-DF2": 0.46, "RPBE": 1.36, "ωB97M-V on a cluster": 0.68}, {"member": "Si(111), with one H on each top Si atom", "note": "No path was found."}, {"member": "amorphous InGaZnO₄ with 6.9 OH per nm²", "note": "A path with no barrier was found. The rise from the adsorbed complex is unknown."}, {"member": "hydroxylated monoclinic ZrO₂(-111), with 4.5 bridging OH per nm²", "note": "Its own record lists a doubt. Its largest rise ends at a product far above its lowest.", "r²SCAN+rVV10": 0.54, "HSE06-D3(BJ)": 0.41, "rev-vdW-DF2": 0.45, "RPBE": 1.24}, {"member": "hydroxylated β-Ga₂O₃(010), with 5.8 terminal OH and 5.8 bridging OH per nm²", "note": "Its own record lists a doubt. Its largest rise ends at a product far above its lowest.", "r²SCAN+rVV10": 0.69, "HSE06-D3(BJ)": 0.4, "rev-vdW-DF2": 0.53, "RPBE": 1.2}], "agreement": {"margin": 0.03, "all methods but RPBE and ωB97M-V on a cluster": {"on_each_member's_sign": {"agree": 3, "disagree": 0}, "on_each_pair's_order": {"agree": 0, "disagree": 2, "too_close_to_tell": 1}}, "all methods": {"on_each_member's_sign": {"agree": 3, "disagree": 0}, "on_each_pair's_order": {"agree": 0, "disagree": 3}}, "HSE06-D3(BJ) against r²SCAN+rVV10": {"on_each_member's_sign": {"agree": 3, "disagree": 0}, "on_each_pair's_order": {"agree": 0, "disagree": 2, "too_close_to_tell": 1}, "mean_difference": -0.123, "mean_absolute_difference_as_percent_of_the_mean_size": 27.5, "mean_absolute_difference_in_changes_between_members_as_percent_of_their_mean_size": 161.9}, "rev-vdW-DF2 against r²SCAN+rVV10": {"on_each_member's_sign": {"agree": 3, "disagree": 0}, "on_each_pair's_order": {"agree": 2, "disagree": 0, "too_close_to_tell": 1}, "mean_difference": -0.09, "mean_absolute_difference_as_percent_of_the_mean_size": 15.8, "mean_absolute_difference_in_changes_between_members_as_percent_of_their_mean_size": 66.7}, "RPBE against r²SCAN+rVV10": {"on_each_member's_sign": {"agree": 3, "disagree": 0}, "on_each_pair's_order": {"agree": 0, "disagree": 3}, "mean_difference": 0.697, "mean_absolute_difference_as_percent_of_the_mean_size": 122.2, "mean_absolute_difference_in_changes_between_members_as_percent_of_their_mean_size": 176.2}}}, {"quantity": "the saddle's energy from the gas, in eV", "methods_and_checks": [{"for": ["Si(100)-(2×1), with one NH₂ and one H on each dimer, and every NH₂ on the same side of the row"], "about": "Plane-wave PAW DFT on slabs in VASP 6.6.1, with no zero-point terms. A learned potential proposed the structures, r²SCAN+rVV10 converged them, and any other method is a single point on those. This sort of step missed our check against measurements. Against 4 measured apparent activation energies, of silanes with silica's OH and of water with Al–CH₃, with zero-point terms added, r²SCAN+rVV10 was off by 0.27 eV on average (31% of their mean size), and too low in 2. On the same structures the error was 0.26 eV (30%) in HSE06-D3(BJ), 0.28 eV (33%) in rev-vdW-DF2, 0.48 eV (56%) in RPBE. Of 5 differences over 0.3 eV between those cases, r²SCAN+rVV10 had the right sign in 3, and was off by 0.45 eV (55%) on average. One reference was measured in supercritical CO₂, and one is our slope through two measured rates. No barrier of a metal precursor, or on a nitride, was checked. As a rough test of energies, one molecule's ligand exchanges in r²SCAN+rVV10 released this share of a whole cycle's measured heat, which includes the film's condensation: 72% for Al₂O₃. These checks, and any counts of repeated searches, are from calculations in our DFT code, another code. On our DFT code's structures for 81 cases, VASP's barriers and energies differed from that code's by a mean 0.016 eV in r²SCAN+rVV10 (1.4% of their mean size), by 0.009 eV or less in HSE06-D3(BJ) and RPBE (under 1%), and by 0.031 eV in rev-vdW-DF2 (3%). In the 38 quickest of 64 cases that were repeated whole, r²SCAN+rVV10's values differed by a median 0.013 eV (1%). But three of those searches ended with another path or site, and had values up to fourfold, or 1.5 eV, apart. RPBE has no dispersion term, so can put a state that dispersion binds, as it does a large adsorbed molecule, far too high. The methods' agreement is therefore also counted without it. A value “on a cluster” is a hybrid's on the slab, corrected to the named method on a cluster that is cut from it, and so isn't independent of that hybrid's."}, {"for": ["Si(111), with one H on each top Si atom"], "about": "Plane-wave PAW DFT on slabs in VASP 6.6.1, with no zero-point terms. A learned potential proposed the structures, r²SCAN+rVV10 converged them, and any other method is a single point on those. This sort of step hasn't been checked against measurements. Where 17 of our saddles' energies from the gas were set against experiments, mostly for small molecules on silicon and metals, r²SCAN+rVV10 was off by 0.38 eV on average (70% of their mean size), and too low in 16. On the same structures the error was 0.30 eV (55%) in rev-vdW-DF2, 0.28 eV (51%) in RPBE. These checks, and any counts of repeated searches, are from calculations in our DFT code, another code. On our DFT code's structures for 81 cases, VASP's barriers and energies differed from that code's by a mean 0.016 eV in r²SCAN+rVV10 (1.4% of their mean size), by 0.009 eV or less in HSE06-D3(BJ) and RPBE (under 1%), and by 0.031 eV in rev-vdW-DF2 (3%). In the 38 quickest of 64 cases that were repeated whole, r²SCAN+rVV10's values differed by a median 0.013 eV (1%). But three of those searches ended with another path or site, and had values up to fourfold, or 1.5 eV, apart. RPBE has no dispersion term, so can put a state that dispersion binds, as it does a large adsorbed molecule, far too high. The methods' agreement is therefore also counted without it."}, {"for": ["amorphous InGaZnO₄ with 6.9 OH per nm²", "hydroxylated monoclinic ZrO₂(-111), with 4.5 bridging OH per nm²", "hydroxylated β-Ga₂O₃(010), with 5.8 terminal OH and 5.8 bridging OH per nm²"], "about": "Plane-wave PAW DFT on slabs in VASP 6.6.1, with no zero-point terms. A learned potential proposed the structures, r²SCAN+rVV10 converged them, and any other method is a single point on those. This sort of step missed our check against measurements. Against 4 measured apparent activation energies, of silanes with silica's OH and of water with Al–CH₃, with zero-point terms added, r²SCAN+rVV10 was off by 0.27 eV on average (31% of their mean size), and too low in 2. On the same structures the error was 0.26 eV (30%) in HSE06-D3(BJ), 0.28 eV (33%) in rev-vdW-DF2, 0.48 eV (56%) in RPBE. Of 5 differences over 0.3 eV between those cases, r²SCAN+rVV10 had the right sign in 3, and was off by 0.45 eV (55%) on average. One reference was measured in supercritical CO₂, and one is our slope through two measured rates. No barrier of a metal precursor, or on a nitride, was checked. As a rough test of energies, one molecule's ligand exchanges in r²SCAN+rVV10 released this share of a whole cycle's measured heat, which includes the film's condensation: 72% for Al₂O₃. These checks, and any counts of repeated searches, are from calculations in our DFT code, another code. On our DFT code's structures for 81 cases, VASP's barriers and energies differed from that code's by a mean 0.016 eV in r²SCAN+rVV10 (1.4% of their mean size), by 0.009 eV or less in HSE06-D3(BJ) and RPBE (under 1%), and by 0.031 eV in rev-vdW-DF2 (3%). In the 38 quickest of 64 cases that were repeated whole, r²SCAN+rVV10's values differed by a median 0.013 eV (1%). But three of those searches ended with another path or site, and had values up to fourfold, or 1.5 eV, apart. RPBE has no dispersion term, so can put a state that dispersion binds, as it does a large adsorbed molecule, far too high. The methods' agreement is therefore also counted without it."}], "members": [{"member": "Si(100)-(2×1), with one NH₂ and one H on each dimer, and every NH₂ on the same side of the row", "r²SCAN+rVV10": -0.4, "HSE06-D3(BJ)": -0.35, "rev-vdW-DF2": -0.37, "RPBE": 1.36, "ωB97M-V on a cluster": -0.24}, {"member": "Si(111), with one H on each top Si atom", "note": "No path was found."}, {"member": "amorphous InGaZnO₄ with 6.9 OH per nm²", "note": "A path with no barrier was found."}, {"member": "hydroxylated monoclinic ZrO₂(-111), with 4.5 bridging OH per nm²", "note": "Its own record lists a doubt. Its largest rise ends at a product far above its lowest.", "r²SCAN+rVV10": -2.17, "HSE06-D3(BJ)": -2.31, "rev-vdW-DF2": -1.84, "RPBE": 1.24}, {"member": "hydroxylated β-Ga₂O₃(010), with 5.8 terminal OH and 5.8 bridging OH per nm²", "note": "Its own record lists a doubt. Its largest rise ends at a product far above its lowest.", "r²SCAN+rVV10": -1.34, "HSE06-D3(BJ)": -1.12, "rev-vdW-DF2": -1.16, "RPBE": 1.0}], "agreement": {"margin": 0.03, "all methods but RPBE and ωB97M-V on a cluster": {"on_each_member's_sign": {"agree": 3, "disagree": 0}, "on_each_pair's_order": {"agree": 3, "disagree": 0}}, "all methods": {"on_each_member's_sign": {"agree": 0, "disagree": 3}, "on_each_pair's_order": {"agree": 2, "disagree": 1}}, "HSE06-D3(BJ) against r²SCAN+rVV10": {"on_each_member's_sign": {"agree": 3, "disagree": 0}, "on_each_pair's_order": {"agree": 3, "disagree": 0}, "mean_difference": 0.0433, "mean_absolute_difference_as_percent_of_the_mean_size": 10.5, "mean_absolute_difference_in_changes_between_members_as_percent_of_their_mean_size": 20.3}, "rev-vdW-DF2 against r²SCAN+rVV10": {"on_each_member's_sign": {"agree": 3, "disagree": 0}, "on_each_pair's_order": {"agree": 3, "disagree": 0}, "mean_difference": 0.18, "mean_absolute_difference_as_percent_of_the_mean_size": 13.8, "mean_absolute_difference_in_changes_between_members_as_percent_of_their_mean_size": 16.9}, "RPBE against r²SCAN+rVV10": {"on_each_member's_sign": {"agree": 0, "disagree": 3}, "on_each_pair's_order": {"agree": 2, "disagree": 1}, "mean_difference": 2.5, "mean_absolute_difference_as_percent_of_the_mean_size": 192.1, "mean_absolute_difference_in_changes_between_members_as_percent_of_their_mean_size": 93.2}}}, {"quantity": "the adsorption energy, in eV", "methods_and_checks": [{"for": ["Si(100)-(2×1), with one NH₂ and one H on each dimer, and every NH₂ on the same side of the row"], "about": "Plane-wave PAW DFT on slabs in VASP 6.6.1, with no zero-point terms. A learned potential proposed the structures, r²SCAN+rVV10 converged them, and any other method is a single point on those. This sort of step missed our check against measurements. Against 4 measured apparent activation energies, of silanes with silica's OH and of water with Al–CH₃, with zero-point terms added, r²SCAN+rVV10 was off by 0.27 eV on average (31% of their mean size), and too low in 2. On the same structures the error was 0.26 eV (30%) in HSE06-D3(BJ), 0.28 eV (33%) in rev-vdW-DF2, 0.48 eV (56%) in RPBE. Of 5 differences over 0.3 eV between those cases, r²SCAN+rVV10 had the right sign in 3, and was off by 0.45 eV (55%) on average. One reference was measured in supercritical CO₂, and one is our slope through two measured rates. No barrier of a metal precursor, or on a nitride, was checked. As a rough test of energies, one molecule's ligand exchanges in r²SCAN+rVV10 released this share of a whole cycle's measured heat, which includes the film's condensation: 72% for Al₂O₃. These checks, and any counts of repeated searches, are from calculations in our DFT code, another code. On our DFT code's structures for 81 cases, VASP's barriers and energies differed from that code's by a mean 0.016 eV in r²SCAN+rVV10 (1.4% of their mean size), by 0.009 eV or less in HSE06-D3(BJ) and RPBE (under 1%), and by 0.031 eV in rev-vdW-DF2 (3%). In the 38 quickest of 64 cases that were repeated whole, r²SCAN+rVV10's values differed by a median 0.013 eV (1%). But three of those searches ended with another path or site, and had values up to fourfold, or 1.5 eV, apart. RPBE has no dispersion term, so can put a state that dispersion binds, as it does a large adsorbed molecule, far too high. The methods' agreement is therefore also counted without it. A value “on a cluster” is a hybrid's on the slab, corrected to the named method on a cluster that is cut from it, and so isn't independent of that hybrid's."}, {"for": ["Si(111), with one H on each top Si atom"], "about": "Plane-wave PAW DFT on slabs in VASP 6.6.1, with no zero-point terms. A learned potential proposed the structures, r²SCAN+rVV10 converged them, and any other method is a single point on those. This sort of step hasn't been checked against measurements. Where 17 of our saddles' energies from the gas were set against experiments, mostly for small molecules on silicon and metals, r²SCAN+rVV10 was off by 0.38 eV on average (70% of their mean size), and too low in 16. On the same structures the error was 0.30 eV (55%) in rev-vdW-DF2, 0.28 eV (51%) in RPBE. These checks, and any counts of repeated searches, are from calculations in our DFT code, another code. On our DFT code's structures for 81 cases, VASP's barriers and energies differed from that code's by a mean 0.016 eV in r²SCAN+rVV10 (1.4% of their mean size), by 0.009 eV or less in HSE06-D3(BJ) and RPBE (under 1%), and by 0.031 eV in rev-vdW-DF2 (3%). In the 38 quickest of 64 cases that were repeated whole, r²SCAN+rVV10's values differed by a median 0.013 eV (1%). But three of those searches ended with another path or site, and had values up to fourfold, or 1.5 eV, apart. RPBE has no dispersion term, so can put a state that dispersion binds, as it does a large adsorbed molecule, far too high. The methods' agreement is therefore also counted without it."}, {"for": ["amorphous InGaZnO₄ with 6.9 OH per nm²", "hydroxylated monoclinic ZrO₂(-111), with 4.5 bridging OH per nm²", "hydroxylated β-Ga₂O₃(010), with 5.8 terminal OH and 5.8 bridging OH per nm²"], "about": "Plane-wave PAW DFT on slabs in VASP 6.6.1, with no zero-point terms. A learned potential proposed the structures, r²SCAN+rVV10 converged them, and any other method is a single point on those. This sort of step missed our check against measurements. Against 4 measured apparent activation energies, of silanes with silica's OH and of water with Al–CH₃, with zero-point terms added, r²SCAN+rVV10 was off by 0.27 eV on average (31% of their mean size), and too low in 2. On the same structures the error was 0.26 eV (30%) in HSE06-D3(BJ), 0.28 eV (33%) in rev-vdW-DF2, 0.48 eV (56%) in RPBE. Of 5 differences over 0.3 eV between those cases, r²SCAN+rVV10 had the right sign in 3, and was off by 0.45 eV (55%) on average. One reference was measured in supercritical CO₂, and one is our slope through two measured rates. No barrier of a metal precursor, or on a nitride, was checked. As a rough test of energies, one molecule's ligand exchanges in r²SCAN+rVV10 released this share of a whole cycle's measured heat, which includes the film's condensation: 72% for Al₂O₃. These checks, and any counts of repeated searches, are from calculations in our DFT code, another code. On our DFT code's structures for 81 cases, VASP's barriers and energies differed from that code's by a mean 0.016 eV in r²SCAN+rVV10 (1.4% of their mean size), by 0.009 eV or less in HSE06-D3(BJ) and RPBE (under 1%), and by 0.031 eV in rev-vdW-DF2 (3%). In the 38 quickest of 64 cases that were repeated whole, r²SCAN+rVV10's values differed by a median 0.013 eV (1%). But three of those searches ended with another path or site, and had values up to fourfold, or 1.5 eV, apart. RPBE has no dispersion term, so can put a state that dispersion binds, as it does a large adsorbed molecule, far too high. The methods' agreement is therefore also counted without it."}], "members": [{"member": "Si(100)-(2×1), with one NH₂ and one H on each dimer, and every NH₂ on the same side of the row", "r²SCAN+rVV10": -0.88, "HSE06-D3(BJ)": -0.88, "rev-vdW-DF2": -0.82, "RPBE": 0.73, "ωB97M-V on a cluster": -0.92}, {"member": "Si(111), with one H on each top Si atom", "r²SCAN+rVV10": -0.57, "HSE06-D3(BJ)": -0.71, "rev-vdW-DF2": -0.6, "RPBE": 0.54}, {"member": "amorphous InGaZnO₄ with 6.9 OH per nm²", "note": "Its own record lists a doubt. It lies at whichever site of one amorphous patch its own search chose, so a difference from another member can be that of their sites.", "r²SCAN+rVV10": -2.59, "HSE06-D3(BJ)": -2.23, "rev-vdW-DF2": -2.09, "RPBE": 0.97}, {"member": "hydroxylated monoclinic ZrO₂(-111), with 4.5 bridging OH per nm²", "note": "Its own record lists a doubt. In its adsorbed state a bond of the surface's own has already changed. Its largest rise ends at a product far above its lowest.", "r²SCAN+rVV10": -2.3, "HSE06-D3(BJ)": -2.38, "rev-vdW-DF2": -1.85, "RPBE": 0.86}, {"member": "hydroxylated β-Ga₂O₃(010), with 5.8 terminal OH and 5.8 bridging OH per nm²", "note": "Its own record lists a doubt. Its largest rise ends at a product far above its lowest.", "r²SCAN+rVV10": -1.71, "HSE06-D3(BJ)": -1.45, "rev-vdW-DF2": -1.34, "RPBE": 1.2}], "agreement": {"margin": 0.03, "all methods but RPBE and ωB97M-V on a cluster": {"on_each_member's_sign": {"agree": 5, "disagree": 0}, "on_each_pair's_order": {"agree": 9, "disagree": 1}}, "all methods": {"on_each_member's_sign": {"agree": 0, "disagree": 5}, "on_each_pair's_order": {"agree": 2, "disagree": 8}}, "HSE06-D3(BJ) against r²SCAN+rVV10": {"on_each_member's_sign": {"agree": 5, "disagree": 0}, "on_each_pair's_order": {"agree": 9, "disagree": 1}, "mean_difference": 0.08, "mean_absolute_difference_as_percent_of_the_mean_size": 10.4, "mean_absolute_difference_in_changes_between_members_as_percent_of_their_mean_size": 24.5}, "rev-vdW-DF2 against r²SCAN+rVV10": {"on_each_member's_sign": {"agree": 5, "disagree": 0}, "on_each_pair's_order": {"agree": 10, "disagree": 0}, "mean_difference": 0.27, "mean_absolute_difference_as_percent_of_the_mean_size": 17.5, "mean_absolute_difference_in_changes_between_members_as_percent_of_their_mean_size": 26.6}, "RPBE against r²SCAN+rVV10": {"on_each_member's_sign": {"agree": 0, "disagree": 5}, "on_each_pair's_order": {"agree": 2, "disagree": 8}, "mean_difference": 2.47, "mean_absolute_difference_as_percent_of_the_mean_size": 153.4, "mean_absolute_difference_in_changes_between_members_as_percent_of_their_mean_size": 118.1}}}, {"quantity": "the reaction energy, in eV", "methods_and_checks": [{"for": ["Si(100)-(2×1), with one NH₂ and one H on each dimer, and every NH₂ on the same side of the row"], "about": "Plane-wave PAW DFT on slabs in VASP 6.6.1, with no zero-point terms. A learned potential proposed the structures, r²SCAN+rVV10 converged them, and any other method is a single point on those. This sort of step missed our check against measurements. Against 4 measured apparent activation energies, of silanes with silica's OH and of water with Al–CH₃, with zero-point terms added, r²SCAN+rVV10 was off by 0.27 eV on average (31% of their mean size), and too low in 2. On the same structures the error was 0.26 eV (30%) in HSE06-D3(BJ), 0.28 eV (33%) in rev-vdW-DF2, 0.48 eV (56%) in RPBE. Of 5 differences over 0.3 eV between those cases, r²SCAN+rVV10 had the right sign in 3, and was off by 0.45 eV (55%) on average. One reference was measured in supercritical CO₂, and one is our slope through two measured rates. No barrier of a metal precursor, or on a nitride, was checked. As a rough test of energies, one molecule's ligand exchanges in r²SCAN+rVV10 released this share of a whole cycle's measured heat, which includes the film's condensation: 72% for Al₂O₃. These checks, and any counts of repeated searches, are from calculations in our DFT code, another code. On our DFT code's structures for 81 cases, VASP's barriers and energies differed from that code's by a mean 0.016 eV in r²SCAN+rVV10 (1.4% of their mean size), by 0.009 eV or less in HSE06-D3(BJ) and RPBE (under 1%), and by 0.031 eV in rev-vdW-DF2 (3%). In the 38 quickest of 64 cases that were repeated whole, r²SCAN+rVV10's values differed by a median 0.013 eV (1%). But three of those searches ended with another path or site, and had values up to fourfold, or 1.5 eV, apart. RPBE has no dispersion term, so can put a state that dispersion binds, as it does a large adsorbed molecule, far too high. The methods' agreement is therefore also counted without it. A value “on a cluster” is a hybrid's on the slab, corrected to the named method on a cluster that is cut from it, and so isn't independent of that hybrid's."}, {"for": ["Si(111), with one H on each top Si atom"], "about": "Plane-wave PAW DFT on slabs in VASP 6.6.1, with no zero-point terms. A learned potential proposed the structures, r²SCAN+rVV10 converged them, and any other method is a single point on those. This sort of step hasn't been checked against measurements. Where 17 of our saddles' energies from the gas were set against experiments, mostly for small molecules on silicon and metals, r²SCAN+rVV10 was off by 0.38 eV on average (70% of their mean size), and too low in 16. On the same structures the error was 0.30 eV (55%) in rev-vdW-DF2, 0.28 eV (51%) in RPBE. These checks, and any counts of repeated searches, are from calculations in our DFT code, another code. On our DFT code's structures for 81 cases, VASP's barriers and energies differed from that code's by a mean 0.016 eV in r²SCAN+rVV10 (1.4% of their mean size), by 0.009 eV or less in HSE06-D3(BJ) and RPBE (under 1%), and by 0.031 eV in rev-vdW-DF2 (3%). In the 38 quickest of 64 cases that were repeated whole, r²SCAN+rVV10's values differed by a median 0.013 eV (1%). But three of those searches ended with another path or site, and had values up to fourfold, or 1.5 eV, apart. RPBE has no dispersion term, so can put a state that dispersion binds, as it does a large adsorbed molecule, far too high. The methods' agreement is therefore also counted without it."}, {"for": ["amorphous InGaZnO₄ with 6.9 OH per nm²", "hydroxylated monoclinic ZrO₂(-111), with 4.5 bridging OH per nm²", "hydroxylated β-Ga₂O₃(010), with 5.8 terminal OH and 5.8 bridging OH per nm²"], "about": "Plane-wave PAW DFT on slabs in VASP 6.6.1, with no zero-point terms. A learned potential proposed the structures, r²SCAN+rVV10 converged them, and any other method is a single point on those. This sort of step missed our check against measurements. Against 4 measured apparent activation energies, of silanes with silica's OH and of water with Al–CH₃, with zero-point terms added, r²SCAN+rVV10 was off by 0.27 eV on average (31% of their mean size), and too low in 2. On the same structures the error was 0.26 eV (30%) in HSE06-D3(BJ), 0.28 eV (33%) in rev-vdW-DF2, 0.48 eV (56%) in RPBE. Of 5 differences over 0.3 eV between those cases, r²SCAN+rVV10 had the right sign in 3, and was off by 0.45 eV (55%) on average. One reference was measured in supercritical CO₂, and one is our slope through two measured rates. No barrier of a metal precursor, or on a nitride, was checked. As a rough test of energies, one molecule's ligand exchanges in r²SCAN+rVV10 released this share of a whole cycle's measured heat, which includes the film's condensation: 72% for Al₂O₃. These checks, and any counts of repeated searches, are from calculations in our DFT code, another code. On our DFT code's structures for 81 cases, VASP's barriers and energies differed from that code's by a mean 0.016 eV in r²SCAN+rVV10 (1.4% of their mean size), by 0.009 eV or less in HSE06-D3(BJ) and RPBE (under 1%), and by 0.031 eV in rev-vdW-DF2 (3%). In the 38 quickest of 64 cases that were repeated whole, r²SCAN+rVV10's values differed by a median 0.013 eV (1%). But three of those searches ended with another path or site, and had values up to fourfold, or 1.5 eV, apart. RPBE has no dispersion term, so can put a state that dispersion binds, as it does a large adsorbed molecule, far too high. The methods' agreement is therefore also counted without it."}], "members": [{"member": "Si(100)-(2×1), with one NH₂ and one H on each dimer, and every NH₂ on the same side of the row", "r²SCAN+rVV10": -0.72, "HSE06-D3(BJ)": -0.86, "rev-vdW-DF2": -0.7, "RPBE": 0.08}, {"member": "Si(111), with one H on each top Si atom", "r²SCAN+rVV10": -0.79, "HSE06-D3(BJ)": -1.07, "rev-vdW-DF2": -0.87, "RPBE": 0.04}, {"member": "amorphous InGaZnO₄ with 6.9 OH per nm²", "note": "Its own record lists a doubt. It lies at whichever site of one amorphous patch its own search chose, so a difference from another member can be that of their sites.", "r²SCAN+rVV10": -2.3, "HSE06-D3(BJ)": -2.16, "rev-vdW-DF2": -2.0, "RPBE": -0.71}, {"member": "hydroxylated monoclinic ZrO₂(-111), with 4.5 bridging OH per nm²", "note": "Its own record lists a doubt. Its largest rise ends at a product far above its lowest.", "r²SCAN+rVV10": -2.75, "HSE06-D3(BJ)": -2.98, "rev-vdW-DF2": -2.4, "RPBE": -0.67}, {"member": "hydroxylated β-Ga₂O₃(010), with 5.8 terminal OH and 5.8 bridging OH per nm²", "note": "Its own record lists a doubt. In RPBE another of its products lies lower. Its largest rise ends at a product far above its lowest.", "r²SCAN+rVV10": -2.44, "HSE06-D3(BJ)": -2.12, "rev-vdW-DF2": -1.9, "RPBE": 0.42}], "agreement": {"margin": 0.03, "all methods but RPBE": {"on_each_member's_sign": {"agree": 5, "disagree": 0}, "on_each_pair's_order": {"agree": 9, "disagree": 1}}, "all methods": {"on_each_member's_sign": {"agree": 2, "disagree": 3}, "on_each_pair's_order": {"agree": 6, "disagree": 4}}, "HSE06-D3(BJ) against r²SCAN+rVV10": {"on_each_member's_sign": {"agree": 5, "disagree": 0}, "on_each_pair's_order": {"agree": 9, "disagree": 1}, "mean_difference": -0.038, "mean_absolute_difference_as_percent_of_the_mean_size": 12.3, "mean_absolute_difference_in_changes_between_members_as_percent_of_their_mean_size": 27.5}, "rev-vdW-DF2 against r²SCAN+rVV10": {"on_each_member's_sign": {"agree": 5, "disagree": 0}, "on_each_pair's_order": {"agree": 9, "disagree": 1}, "mean_difference": 0.226, "mean_absolute_difference_as_percent_of_the_mean_size": 14.3, "mean_absolute_difference_in_changes_between_members_as_percent_of_their_mean_size": 27.5}, "RPBE against r²SCAN+rVV10": {"on_each_member's_sign": {"agree": 2, "disagree": 3}, "on_each_pair's_order": {"agree": 6, "disagree": 4}, "mean_difference": 1.63, "mean_absolute_difference_as_percent_of_the_mean_size": 90.7, "mean_absolute_difference_in_changes_between_members_as_percent_of_their_mean_size": 94.0}}}]}